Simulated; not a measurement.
{"formula": "YNi3", "space_group": "R-3m", "property": "Bader charges", "method": {"name": "r²SCAN, with Bader's analysis of the density", "program": "our DFT code", "known_error": "In our tests on over 100 crystals, our DFT code's and VASP's mean charges of an element differed by 0.01 e in the median, and by about 0.3 e at most, in perchlorates, where our DFT code's match a calculation with all the electrons."}, "notes": ["Sites are numbered by element in the order of the structure's list, and are given only where an element's atoms differ by 0.05 e or more.", "A Bader charge is not an oxidation state: in a salt it's usually smaller, and in an alloy it also counts how the atoms share the space.", "Our own script averages the atoms' charges, and gives any maximum of the density on a bond between two like atoms of a non-metal or metalloid to those atoms.", "Electrons between the atoms, as in an electride, count as an atom's unless the density has a maximum there."], "caution": "The crystal's structure or ground state is in some doubt; see the notes after the results.", "structure": {"cell": {"a": 4.931, "c": 24.136}, "sites": [["Y", "3a", 0, 0, 0], ["Y", "6c", 0, 0, 0.1387], ["Ni", "3b", 0, 0, 0.5], ["Ni", "6c", 0, 0, 0.3332], ["Ni", "18h", 0.1662, 0.8338, 0.2522]], "relaxed_in": "r²SCAN", "starting_structure": "a measured one from the Crystallography Open Database"}, "values": {"mean_charges_e": {"Y": 1.58, "Ni": -0.53}, "charges_of_unlike_sites_e": {"Y1": 1.69, "Y2": 1.52, "Ni1": -0.7, "Ni2": -0.35, "Ni3": -0.56}, "mean_basin_volumes_Å3": {"Y": 14.3, "Ni": 14.1}}, "ground_state": {"method": "r²SCAN", "program": "our DFT code", "energy_above_hull_meV_per_atom": 0, "magnetic_order": "ferromagnetic"}, "notes_on_the_results": {"notes": ["The remaining notes are on the crystal's structure and ground state.", "DFT often gives a metal weak moments that the real one lacks, so this one's may not be real."]}, "run_times": {"this_property": ["Our DFT code, r²SCAN single point with Bader charges (12 atoms, 512 k-points, spin-polarised): 34 s on 16 vCPUs (AMD EPYC)."]}}